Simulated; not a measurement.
{"formula": "Y12Pt6In", "space_group": "Im-3", "property": "relaxed structure and formation energy", "method": {"name": "r²SCAN", "program": "our DFT code", "known_error": "On alloys and other crystals with few anions or none in our tests, it missed measured formation enthalpies by 0.05 eV per atom and volumes by 1.5% on average. Its competing phases and elements may have used any of our builds. Put on one zero, their energies agreed within 0.13 meV per atom in nine of ten, but about one magnetic run in fifty ended in another state."}, "notes": ["A learned potential took the relaxation's first steps, and DFT finished it. No distortion of lower symmetry was looked for, except any that an order of spins or orbitals brings, so the crystal may be unstable against one.", "The values with spin–orbit coupling rest on a further run, with no atom moved. All the others leave it out. In our tests on six compounds, our DFT code and VASP differed by 0.01 eV per atom on average in the coupling's effect on the formation energy.", "The hull is built from a list of measured and predicted phases of these elements, in the same method. Most of those were relaxed by a learned potential and then loosely by DFT, which in a few left the potential's cell as it was.", "In our tests the cohesive energies of 22 transition metals missed by 0.4 eV per atom on average, and a compound carries its elements' errors in proportion.", "The states at the Fermi level are averaged over about 0.1 eV.", "The formation energy is relative to hcp Y (ferromagnetic in r²SCAN, unlike the real metal; the moments lower that metal by about 40 meV per Y atom), fcc Pt and tetragonal In.", "Our list of phases has no other structure of this formula, so none was compared."], "structure": {"cell": {"a": 9.99}, "sites": [["Y", "24g", 0, 0.18, 0.3008], ["Pt", "12e", 0.1383, 0, 0.5], ["In", "2a", 0, 0, 0]], "relaxed_in": "r²SCAN", "before_relaxation": {"source": "a calculated one from the Alexandria database", "space_group": "Im-3", "cell": {"a": 10.006}, "sites": [["Y", "24g", 0, 0.1807, 0.2987], ["Pt", "12e", 0.138, 0, 0.5], ["In", "2a", 0, 0, 0]]}}, "values": {"formation_energy_eV_per_atom": -0.929, "energy_above_hull_meV_per_atom": 72, "cohesive_energy_eV_per_atom": 5.45, "band_gap_eV": 0.0, "states_at_fermi_level_per_eV_per_atom": 0.84, "unenhanced_sommerfeld_coefficient_mJ_per_K2_per_mol_of_atoms": 1.99, "density_g_per_cm3": 7.83, "volume_Å3_per_atom": 26.24, "magnetic_order": "none", "formation_energy_with_spin_orbit_eV_per_atom": -0.914, "band_gap_with_spin_orbit_eV": 0.0, "states_at_fermi_level_with_spin_orbit_per_eV_per_atom": 0.81, "dimensions_of_bonding": 3, "is_polar": false, "nearest_neighbours_Å": {"Y–Pt": 2.69, "Y–In": 3.5}, "neighbours": {"Y": "3 Pt (1 at 2.69 and 2 at 3.02 Å), 1 In at 3.50 Å and 1 Y at 3.60 Å [1 more Pt at 3.59 Å]", "Pt": "6 Y (2 at 2.69 and 4 at 3.02 Å) and 1 Pt at 2.76 Å", "In": "12 Y at 3.50 Å [icosahedron]"}, "lowest_mixture_of_other_formulas": [{"formula": "Y5Pt3", "space_group": "P4/ncc", "share_of_atoms": 0.632, "formation_energy_eV_per_atom": -1.088, "structure_is_from": "Alexandria"}, {"formula": "Y2Pt", "space_group": "Pnma", "share_of_atoms": 0.237, "formation_energy_eV_per_atom": -0.998, "structure_is_from": "the Materials Project"}, {"formula": "Y3In2", "space_group": "I4/mcm", "share_of_atoms": 0.132, "formation_energy_eV_per_atom": -0.592, "structure_is_by_analogy": true}], "energy_above_that_mixture_meV_per_atom": 72}, "notes_on_the_results": {"notes": ["No lower state came from starting with parallel or opposed spins."]}, "run_times": {"relaxation_and_ground_state": ["The learned potential PET-MAD, first guess at the structure, which DFT may not use (19 atoms): 16 s on 4 vCPUs (Intel Xeon).", "Our DFT code, r²SCAN single point, 6 runs (19 atoms): from 18 s (4×4×4 k-mesh, light settings) to 54 s (4×4×4 k-mesh, spin-polarised, light settings) on 4 vCPUs (Intel Xeon), summing to 4.0 min.", "Our DFT code, r²SCAN single point, 11 runs: from 12 s (19 atoms, 6×6×6 k-mesh) to 34 s (19 atoms, 4×4×4 k-mesh, spin-polarised, light settings) on 16 vCPUs (Intel Xeon), summing to 4.3 min.", "Our DFT code, r²SCAN relaxation (19 atoms, 5×5×5 k-mesh, 5 steps): 13 s on 16 vCPUs (Intel Xeon).", "Our DFT code, r²SCAN single point with band energies (19 atoms, 5×5×5 k-mesh, bands at 35 k-points): 18 s on 16 vCPUs (Intel Xeon).", "Our DFT code, r²SCAN single point with density of states (19 atoms, 32 k-points, 256-point k-mesh for the density of states): 6 s on 16 vCPUs (AMD EPYC).", "Our DFT code, r²SCAN+SOC single point with density of states (19 atoms, 32 k-points, 256-point k-mesh for the density of states): 26 s on 16 vCPUs (Intel Xeon).", "Together these used 1.7 vCPU-hours."]}}